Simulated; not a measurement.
{"formula": "Ba2OF2", "space_group": "Ibam", "property": "relaxed structure and formation energy", "method": {"name": "r²SCAN", "program": "dft", "known_error": "On oxides and halides in our tests, it missed measured formation enthalpies by 0.07 eV per atom and volumes by 1% on average. Its competing phases and elements may have used any of our builds. Put on one zero, their energies agreed within 0.13 meV per atom in nine of ten, but about one magnetic run in fifty ended in another state."}, "notes": ["A learned potential took the relaxation's first steps, and DFT finished it. No distortion of lower symmetry was looked for, except any that an order of spins or orbitals brings, so the crystal may be unstable against one.", "The hull is built from a list of measured and predicted phases of these elements, in the same method. Most of those were relaxed by a learned potential and then loosely by DFT, which in a few left the potential's cell as it was.", "The formation energy is relative to bcc Ba, O₂ molecules and F₂ molecules.", "The gap in r²SCAN is typically 20 to 30% too narrow, by our tests."], "structure": {"cell": {"a": 6.953, "b": 9.904, "c": 6.427}, "sites": [["Ba", "8j", 0.2278, 0.1088, 0], ["O", "4a", 0, 0, 0.25], ["F", "8j", 0.1135, 0.362, 0]], "relaxed_in": "r²SCAN", "before_relaxation": {"source": "a calculated one from the Open Quantum Materials Database", "space_group": "Ibam", "cell": {"a": 6.811, "b": 10.08, "c": 6.148}, "sites": [["Ba", "8j", 0.2314, 0.1126, 0], ["O", "4a", 0, 0, 0.25], ["F", "8j", 0.1221, 0.3632, 0]]}}, "values": {"formation_energy_eV_per_atom": -3.518, "energy_above_hull_meV_per_atom": 96, "cohesive_energy_eV_per_atom": 5.25, "band_gap_eV": 3.89, "gap_is_direct": true, "least_direct_gap_eV": 3.89, "density_g_per_cm3": 4.93, "volume_Å3_per_atom": 22.13, "magnetic_order": "none", "dimensions_of_bonding": 3, "is_polar": false, "nearest_neighbours_Å": {"Ba–O": 2.5, "Ba–F": 2.63}, "neighbours": {"Ba": "2 O at 2.50 Å and 5 F (3 at 2.63 to 2.70 and 2 at 3.41 Å) [distorted BaO₂F₅ pentagonal bipyramid]", "O": "4 Ba at 2.50 Å", "F": "5 Ba (3 at 2.63 to 2.70 and 2 at 3.41 Å)"}, "shortest_distances_of_other_pairs_Å": {"Ba–Ba": 3.83}, "lowest_mixture_of_other_formulas": [{"formula": "BaF2", "space_group": "Fm-3m", "share_of_atoms": 0.6, "formation_energy_eV_per_atom": -4.183, "structure_is_from": "the Materials Project"}, {"formula": "BaO", "space_group": "Fm-3m", "share_of_atoms": 0.4, "formation_energy_eV_per_atom": -2.759, "structure_is_from": "the Materials Project"}], "energy_above_that_mixture_meV_per_atom": 96}, "notes_on_the_results": {"notes": ["Through its 2 O and 5 F, Ba shares faces with 2 Ba, edges with 6 Ba, and corners with 8 Ba.", "Another structure of this formula, one from Alexandria in space group Ibam too but with its atoms arranged differently, lies 21 meV per atom below the crystal. That structure has a formation energy of −3.539 eV per atom and 23.7 Å³ per atom, and is listed with 10 atoms in its primitive cell. On its own mesh of k-points, that structure's gap is 3.3 eV in r²SCAN.", "No moments survive from a start with parallel spins.", "The band gap is direct, at Γ. The valence bands are as high at a point near k = (0.33, 0, 0), to within 0.01 eV. Here k is in the reciprocal axes of the conventional cell."]}, "run_times": {"relaxation_and_ground_state": ["The learned potential PET-MAD, first guess at the structure, which DFT may not use (10 atoms): 16 s on 4 vCPUs (AMD EPYC).", "r²SCAN single point, 2 runs (10 atoms): 11 s (48 k-points, spin-polarised) and 13 s (192 k-points) on 4 vCPUs (Intel Xeon).", "r²SCAN relaxation (10 atoms, 48 k-points, 5 steps): 10 s on 4 vCPUs (Intel Xeon).", "r²SCAN single point with band energies, 2 runs (10 atoms, 48 k-points): 8 s (bands at 11 k-points) and 16 s (bands at 71 k-points) on 4 vCPUs (Intel Xeon).", "Together these used 4.9 vCPU-minutes."]}}